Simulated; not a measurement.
{"formula": "V4WRu5", "space_group": "P4/mmm", "property": "magnetic moments under pressure", "method": {"name": "r²SCAN, from cells of slightly less and more volume with the shape and atoms relaxed, at 0 K", "program": "dft", "known_error": "In our tests of r²SCAN on three strongly magnetic metals, the net moment's fall with pressure was within 12% of the measured one in two of them, but three times too small in YFe₂, and in 29 crystals whose d ln m/d ln V was 1 or more, another meta-GGA found no magnetic order in half, and typically differed by a factor of two in the rest."}, "notes": ["The values leave out spin–orbit coupling.", "The remaining notes are on the crystal's structure and ground state.", "r²SCAN can give a metal moments that are too large, or that the real one lacks, and can choose the wrong order."], "caution": "The crystal's structure or ground state is in some doubt; see the notes after the results.", "values": {"log_moment_slope_with_log_volume": 4.17, "hydrostatic_bulk_modulus_GPa": 270}, "structure": {"cell": {"a": 2.934, "c": 15.884}, "sites": [["V", "2g", 0, 0, 0.2082], ["V", "2g", 0, 0, 0.4032], ["W", "1a", 0, 0, 0], ["Ru", "1d", 0.5, 0.5, 0.5], ["Ru", "2h", 0.5, 0.5, 0.1189], ["Ru", "2h", 0.5, 0.5, 0.3072]], "relaxed_in": "r²SCAN", "starting_structure": "a calculated one from the Alexandria database"}, "ground_state": {"method": "r²SCAN", "program": "dft", "energy_above_hull_meV_per_atom": 68, "magnetic_order": "ferromagnetic", "kind_of_order_is_decided_in_this_method": false}, "notes_on_the_results": {"notes": ["With 2% less and more volume (steps of 0.02 in ln V), and the shape and atoms relaxed, in the same magnetic order, the pressure changes by +5.65 and −5.16 GPa, which is a bulk modulus of 270 GPa. Each 1% of volume changes a by 0.33% and c by 0.34%.", "The integral of the spin density's size, which is 0.35 μB per atom, changes by −8.33% when squeezed and by +8.34% when stretched, so d ln m/d ln V is 4.17. The net moment changes by −0.113 and +0.086 μB per formula unit.", "The remaining notes are on the crystal's structure and ground state.", "The magnetic order is undecided, since the lowest states are too close to rank with confidence."]}, "run_times": {"this_property": ["r²SCAN relaxation in a fixed cell, 5 runs (10 atoms, 676 k-points, spin-polarised): from 27 s (4 steps) to 1.7 min (3 steps) on 16 vCPUs, summing to 4.3 min."]}}